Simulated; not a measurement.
{"formula": "WNi6Pt2", "space_group": "P-1", "property": "plasma frequency and Fermi velocity", "method": {"name": "r²SCAN", "program": "The DFT code and BoltzTraP2 26.3.1", "known_error": "In our tests on 28 metals, its plasma frequencies missed the measured ones by 13% in the median and were mostly too high, most of all in the magnets Fe and FeSn, at 1.7 and 2.6 times the measured."}, "notes": ["BoltzTraP2 interpolated the bands from 11426 irreducible k-points. The sums over the Fermi surface are at 300 K, without spin–orbit coupling. The plasma frequency is Drude's, unscreened. All electrons are taken to have one mean free path λ, which isn't calculated. Correlations that make electrons heavier are left out.", "These are the figures of the magnetic order that is given, and can change much with that order."], "caution": "The crystal's structure or ground state is in some doubt; see the notes after the results.", "values": {"plasma_frequency_eV": 2.54, "rms_fermi_velocity_1e5_m_per_s": 1.67, "resistivity_times_mean_free_path_1e-16_ohm_m2": 14.9, "lowest_plasma_frequency_eV": 2.36, "highest_plasma_frequency_eV": 2.69, "resistivity_times_mean_free_path_along_best_axis_1e-16_ohm_m2": 13.4, "resistivity_times_mean_free_path_along_worst_axis_1e-16_ohm_m2": 16.9, "spin_polarisation_of_current_percent": 20}, "structure": {"cell": {"a": 4.496, "b": 5.734, "c": 8.937, "alpha": 75.3, "beta": 80.29, "gamma": 82.85}, "sites": [["W", "2i", 0.0022, 0.4901, 0.2443], ["Ni", "2i", 0.1104, 0.2687, 0.5218], ["Ni", "2i", 0.1151, 0.2851, 0.0267], ["Ni", "2i", 0.2298, 0.0632, 0.3056], ["Ni", "2i", 0.3242, 0.8402, 0.5813], ["Ni", "2i", 0.3356, 0.8298, 0.0803], ["Ni", "2i", 0.4465, 0.6073, 0.8686], ["Pt", "2i", 0.2108, 0.0454, 0.8091], ["Pt", "2i", 0.4373, 0.6076, 0.3579]], "relaxed_in": "r²SCAN", "starting_structure": "a calculated one from the Alexandria database"}, "ground_state": {"method": "r²SCAN", "program": "dft", "energy_above_hull_meV_per_atom": 58, "magnetic_order": "ferromagnetic", "kind_of_order_is_decided_in_this_method": false}, "notes_on_the_results": {"notes": ["The plasma frequency is 2.69 eV at 14° from [111], 2.55 at 15° from [11−1] and 2.36 at 21° from [1−10], with a root mean square of 2.54.", "The resistivity times λ is 13.4 × 10⁻¹⁶ Ω m² at 5° from [101], 14.8 at 28° from [11−1] and 16.9 at 19° from [1−10], with a harmonic mean of 14.9.", "The mean plasma frequency is 1.96 eV for the majority spin and 1.61 eV for the minority spin, which add in squares. In these sums the two spins have 0.33 and 0.74 states per eV and atom, with root-mean-square velocities of 2.32 and 1.27 × 10⁵ m/s. With one relaxation time, the current's spin polarisation is 20%, in favour of the majority spin.", "The remaining notes are on the crystal's structure and ground state.", "The magnetic order is undecided, since the lowest states are too close to rank with confidence. DFT often gives a metal weak moments that the real one lacks, so this one's may not be real."]}, "run_times": {"this_property": ["r²SCAN single point with band energies, 74 runs (18 atoms, 440 k-points, spin-polarised): from 57 s (bands at 160 k-points) to 4.9 min (bands at 272 k-points) on 16 vCPUs, summing to 3.4 h.", "BoltzTraP2, band interpolation and Boltzmann transport, 3 runs (18 atoms): from 5 s (26 bands, 193 irreducible k-points) to 8 s (27 bands, 1,388 irreducible k-points) on 4 vCPUs (AMD EPYC), summing to 19 s.", "BoltzTraP2, band interpolation and Boltzmann transport, 2 runs (18 atoms, 27 bands): 50 s (4,082 irreducible k-points) and 5.5 min (11,426 irreducible k-points) on 32 vCPUs (AMD EPYC).", "Together these used 58 vCPU-hours."]}}